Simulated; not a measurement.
{"series": "Wurtzites with 1 Be on cation sites and 1 O on anion sites, in a cell of 48 formula units, stress-free", "what_changes": "the host", "about": "These values are gathered from the members' own records, and the series may have further members that aren't given here. A pair of members is compared in the methods that have both. The methods disagree on it if two put it in opposite orders, each by more than any stated margin, and it's otherwise too close to tell if one is within that margin. Signs are counted likewise. A percentage is null where the mean size is within the margin. Agreement between methods doesn't show that they're right.", "quantities": [{"quantity": "the rock salt phase's energy over the wurtzite phase's, in meV per formula unit", "methods_and_checks": ["DFT, from structures that the learned potential PET-MAD proposed. Each semilocal functional has its own relaxations, and any other method is a single point on those of r²SCAN+rVV10. Rock salt's cations are always quasi-random. The nearest checks against measurements follow, for r²SCAN+rVV10. The dopant's share past which rock salt is lower than wurtzite, against where it first appears in films: 33% off on 4 values (mark 25%). This missed our marks. It's 49% against 35 to 40% in AlScN, 37% against 58% in ZnMgO, and 19% against 30% in AlCrN."], "members": [{"member": "AlN", "r²SCAN+rVV10": 305.8, "r²SCAN": 346.9, "PBEsol": 213.9, "LDA": 199.1, "HSE06": 296.3}, {"member": "GaN", "r²SCAN+rVV10": 877.5, "r²SCAN": 931.5, "PBEsol": 846.0, "LDA": 865.5, "HSE06": 939.7}, {"member": "Al0.75Sc0.25N", "r²SCAN+rVV10": 165.2, "r²SCAN": 209.2, "PBEsol": 83.4, "LDA": 62.1, "HSE06": 169.2}, {"member": "Al0.67Sc0.33N", "r²SCAN+rVV10": 107.9, "r²SCAN": 152.8, "PBEsol": 34.2, "LDA": 10.5, "HSE06": 116.8}], "agreement": {"margin": 2.0, "all methods": {"on_each_member's_sign": {"agree": 4, "disagree": 0}, "on_each_pair's_order": {"agree": 6, "disagree": 0}}, "r²SCAN against r²SCAN+rVV10": {"on_each_member's_sign": {"agree": 4, "disagree": 0}, "on_each_pair's_order": {"agree": 6, "disagree": 0}, "mean_difference": 46.0, "mean_absolute_difference_as_percent_of_the_mean_size": 12.6, "mean_absolute_difference_in_changes_between_members_as_percent_of_their_mean_size": 1.6}, "PBEsol against r²SCAN+rVV10": {"on_each_member's_sign": {"agree": 4, "disagree": 0}, "on_each_pair's_order": {"agree": 6, "disagree": 0}, "mean_difference": -69.7, "mean_absolute_difference_as_percent_of_the_mean_size": 19.1, "mean_absolute_difference_in_changes_between_members_as_percent_of_their_mean_size": 7.7}, "LDA against r²SCAN+rVV10": {"on_each_member's_sign": {"agree": 4, "disagree": 0}, "on_each_pair's_order": {"agree": 6, "disagree": 0}, "mean_difference": -79.8, "mean_absolute_difference_as_percent_of_the_mean_size": 21.9, "mean_absolute_difference_in_changes_between_members_as_percent_of_their_mean_size": 11.8}, "HSE06 against r²SCAN+rVV10": {"on_each_member's_sign": {"agree": 4, "disagree": 0}, "on_each_pair's_order": {"agree": 6, "disagree": 0}, "mean_difference": 16.4, "mean_absolute_difference_as_percent_of_the_mean_size": 5.8, "mean_absolute_difference_in_changes_between_members_as_percent_of_their_mean_size": 9.0}}}, {"quantity": "the wurtzite phase's gap, in eV", "methods_and_checks": ["DFT, from structures that the learned potential PET-MAD proposed. Each semilocal functional has its own relaxations, and any other method is a single point on those of r²SCAN+rVV10. The gap counts a defect's level. The nearest checks against measurements follow. The HSE06 gap, against AlScN, AlBN, AlYN and ZnMgO films: 12% off on 13 values (mark 10%); the changes are 39% off; 7 of 8 go the right way. This missed our marks."], "members": [{"member": "AlN", "r²SCAN+rVV10": 4.86, "r²SCAN": 4.87, "PBEsol": 4.07, "LDA": 4.37, "HSE06": 5.6}, {"member": "GaN", "r²SCAN+rVV10": 2.39, "r²SCAN": 2.39, "PBEsol": 1.91, "LDA": 2.13, "HSE06": 3.29}, {"member": "Al0.75Sc0.25N", "r²SCAN+rVV10": 3.92, "r²SCAN": 3.95, "PBEsol": 3.41, "LDA": 3.38, "HSE06": 4.8}, {"member": "Al0.67Sc0.33N", "r²SCAN+rVV10": 3.7, "r²SCAN": 3.74, "PBEsol": 3.18, "LDA": 3.12, "HSE06": 4.57}], "agreement": {"margin": 0.03, "all methods": {"on_each_member's_sign": {"agree": 4, "disagree": 0}, "on_each_pair's_order": {"agree": 6, "disagree": 0}}, "r²SCAN against r²SCAN+rVV10": {"on_each_member's_sign": {"agree": 4, "disagree": 0}, "on_each_pair's_order": {"agree": 6, "disagree": 0}, "mean_difference": 0.02, "mean_absolute_difference_as_percent_of_the_mean_size": 0.5, "mean_absolute_difference_in_changes_between_members_as_percent_of_their_mean_size": 1.8}, "PBEsol against r²SCAN+rVV10": {"on_each_member's_sign": {"agree": 4, "disagree": 0}, "on_each_pair's_order": {"agree": 6, "disagree": 0}, "mean_difference": -0.575, "mean_absolute_difference_as_percent_of_the_mean_size": 15.5, "mean_absolute_difference_in_changes_between_members_as_percent_of_their_mean_size": 12.3}, "LDA against r²SCAN+rVV10": {"on_each_member's_sign": {"agree": 4, "disagree": 0}, "on_each_pair's_order": {"agree": 6, "disagree": 0}, "mean_difference": -0.468, "mean_absolute_difference_as_percent_of_the_mean_size": 12.6, "mean_absolute_difference_in_changes_between_members_as_percent_of_their_mean_size": 13.2}, "HSE06 against r²SCAN+rVV10": {"on_each_member's_sign": {"agree": 4, "disagree": 0}, "on_each_pair's_order": {"agree": 6, "disagree": 0}, "mean_difference": 0.847, "mean_absolute_difference_as_percent_of_the_mean_size": 22.8, "mean_absolute_difference_in_changes_between_members_as_percent_of_their_mean_size": 6.4}}}, {"quantity": "the barrier to uniform reversal by the layered hexagonal structure, in meV per formula unit", "methods_and_checks": ["DFT, from structures that the learned potential PET-MAD proposed. Each semilocal functional has its own relaxations, and any other method is a single point on those of r²SCAN+rVV10. A barrier is its top over the starting state, so it leaves out the larger climb from any lower structure on the way. Barriers have no measured values. The nearest checks against measurements follow, for r²SCAN+rVV10. The steepest slope of a uniform reversal's energy against its polarisation, in stress-free cells, against alloy films' coercive fields: 4.0 times as large on 9 values (mark 50%). This missed our marks. In clamped AlScN it's 6 times. Films switch by nuclei and moving walls. That slope's relative changes, against those of coercive fields: the changes are 39% off; 12 of 14 go the right way. This met our marks."], "members": [{"member": "AlN", "r²SCAN+rVV10": 225.8, "r²SCAN": 234.6, "PBEsol": 193.8, "LDA": 192.9, "HSE06": 223.7}, {"member": "GaN", "r²SCAN+rVV10": 477.4, "r²SCAN": 482.1, "PBEsol": 455.2, "LDA": 473.6, "HSE06": 477.4}, {"member": "Al0.75Sc0.25N", "r²SCAN+rVV10": 120.1, "r²SCAN": 130.2, "PBEsol": 87.0, "LDA": 80.7, "HSE06": 119.3}, {"member": "Al0.67Sc0.33N", "r²SCAN+rVV10": 87.0, "r²SCAN": 96.4, "PBEsol": 57.6, "LDA": 50.6, "HSE06": 86.2}], "agreement": {"margin": 2.0, "all methods": {"on_each_member's_sign": {"agree": 4, "disagree": 0}, "on_each_pair's_order": {"agree": 6, "disagree": 0}}, "r²SCAN against r²SCAN+rVV10": {"on_each_member's_sign": {"agree": 4, "disagree": 0}, "on_each_pair's_order": {"agree": 6, "disagree": 0}, "mean_difference": 8.25, "mean_absolute_difference_as_percent_of_the_mean_size": 3.6, "mean_absolute_difference_in_changes_between_members_as_percent_of_their_mean_size": 1.3}, "PBEsol against r²SCAN+rVV10": {"on_each_member's_sign": {"agree": 4, "disagree": 0}, "on_each_pair's_order": {"agree": 6, "disagree": 0}, "mean_difference": -29.2, "mean_absolute_difference_as_percent_of_the_mean_size": 12.8, "mean_absolute_difference_in_changes_between_members_as_percent_of_their_mean_size": 2.8}, "LDA against r²SCAN+rVV10": {"on_each_member's_sign": {"agree": 4, "disagree": 0}, "on_each_pair's_order": {"agree": 6, "disagree": 0}, "mean_difference": -28.1, "mean_absolute_difference_as_percent_of_the_mean_size": 12.4, "mean_absolute_difference_in_changes_between_members_as_percent_of_their_mean_size": 8.6}, "HSE06 against r²SCAN+rVV10": {"on_each_member's_sign": {"agree": 4, "disagree": 0}, "on_each_pair's_order": {"agree": 6, "disagree": 0}, "mean_difference": -0.925, "mean_absolute_difference_as_percent_of_the_mean_size": 0.4, "mean_absolute_difference_in_changes_between_members_as_percent_of_their_mean_size": 0.5}}}, {"quantity": "the barrier on the lowest free path found, in meV per formula unit", "methods_and_checks": ["DFT, from structures that the learned potential PET-MAD proposed. Each semilocal functional has its own relaxations, and any other method is a single point on those of r²SCAN+rVV10. A barrier is its top over the starting state, so it leaves out the larger climb from any lower structure on the way. On a free path the rows of atoms needn't reverse in step, so its barrier depends on the cell's size. The main method is r²SCAN+rVV10. The other methods have only the saddle that is highest in the main one. Barriers have no measured values. The nearest checks against measurements follow, for r²SCAN+rVV10. The steepest slope of a uniform reversal's energy against its polarisation, in stress-free cells, against alloy films' coercive fields: 4.0 times as large on 9 values (mark 50%). This missed our marks. In clamped AlScN it's 6 times. Films switch by nuclei and moving walls. That slope's relative changes, against those of coercive fields: the changes are 39% off; 12 of 14 go the right way. This met our marks."], "members": [{"member": "AlN", "r²SCAN+rVV10": 91.1, "r²SCAN": 87.6, "PBEsol": 88.9, "LDA": 92.4, "HSE06": 88.2}, {"member": "GaN", "r²SCAN+rVV10": 119.3, "r²SCAN": 113.4, "PBEsol": 111.6, "LDA": 119.4, "HSE06": 110.1}, {"member": "Al0.75Sc0.25N", "r²SCAN+rVV10": 66.9, "r²SCAN": 64.6, "PBEsol": 63.5, "LDA": 65.2, "HSE06": 63.5}, {"member": "Al0.67Sc0.33N", "r²SCAN+rVV10": 63.9, "r²SCAN": 62.8, "PBEsol": 59.1, "HSE06": 61.7}]}, {"quantity": "the polarisation that reverses by the layered hexagonal structure, in μC/cm²", "methods_and_checks": ["DFT, from structures that the learned potential PET-MAD proposed. Each semilocal functional has its own relaxations, and any other method is a single point on those of r²SCAN+rVV10. The nearest checks against measurements follow, for r²SCAN+rVV10. The polarisation, against the remanent one of AlScN, AlBN, AlYN, AlGdN, GaScN and ZnMgO films: 7% off on 15 values (mark 10%); the changes are 37% off; 6 of 6 go the right way. This met our marks."], "members": [{"member": "AlN", "r²SCAN+rVV10": 134.7, "r²SCAN": 134.4, "PBEsol": 133.5, "LDA": 135.6}, {"member": "GaN", "r²SCAN+rVV10": 133.8, "r²SCAN": 133.1, "PBEsol": 133.4, "LDA": 136.2}, {"member": "Al0.75Sc0.25N", "r²SCAN+rVV10": 115.8, "r²SCAN": 116.2, "PBEsol": 114.4, "LDA": 115.3}, {"member": "Al0.67Sc0.33N", "r²SCAN+rVV10": 109.9, "r²SCAN": 110.7, "PBEsol": 107.9, "LDA": 108.0}], "agreement": {"margin": 0.3, "all methods": {"on_each_member's_sign": {"agree": 4, "disagree": 0}, "on_each_pair's_order": {"agree": 5, "disagree": 1}}, "r²SCAN against r²SCAN+rVV10": {"on_each_member's_sign": {"agree": 4, "disagree": 0}, "on_each_pair's_order": {"agree": 6, "disagree": 0}, "mean_difference": 0.05, "mean_absolute_difference_as_percent_of_the_mean_size": 0.4, "mean_absolute_difference_in_changes_between_members_as_percent_of_their_mean_size": 5.6}, "PBEsol against r²SCAN+rVV10": {"on_each_member's_sign": {"agree": 4, "disagree": 0}, "on_each_pair's_order": {"agree": 5, "disagree": 0, "too_close_to_tell": 1}, "mean_difference": -1.25, "mean_absolute_difference_as_percent_of_the_mean_size": 1.0, "mean_absolute_difference_in_changes_between_members_as_percent_of_their_mean_size": 5.4}, "LDA against r²SCAN+rVV10": {"on_each_member's_sign": {"agree": 4, "disagree": 0}, "on_each_pair's_order": {"agree": 5, "disagree": 1}, "mean_difference": 0.225, "mean_absolute_difference_as_percent_of_the_mean_size": 1.2, "mean_absolute_difference_in_changes_between_members_as_percent_of_their_mean_size": 15.5}}}]}